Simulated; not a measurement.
{"formula": "InSb", "space_group": "P6_3mc", "property": "point defect", "of": {"defect": "O on Sb's site"}, "method": {"name": "DD-RSH-CAM supercell at one k-point, with the atoms held where r²SCAN+rVV10 left them after a search in PBEsol, and corrected for its size", "program": "VASP 6.6.1, with our DFT code for the band gap and the permittivities, and pydefect 0.10.1 for the correction", "known_error": "Seventeen donors' levels were 0.19 eV from measured ones on average, but the six deeper than 0.1 eV were 0.4 off and the worst 1.7."}, "notes": ["Those differ slightly, which adds to the error of any difference between the runs, and can by itself fail a check.", "Charges from +1 to −1 were calculated, in a supercell of 48 atoms whose images lie 11.9 Å apart. There, at one mean-value k-point, away from Γ, VASP relaxed eight defect structures with PBEsol, and then, with r²SCAN+rVV10, the best at each charge that the defect held. A relaxation stops, often at its first step in the second functional, once it is predicted to gain under 4 meV more in the first or 8 meV in the second, and that gain is counted. One that runs out of steps may have up to 50 meV left. The size correction (after Kumagai and Oba) uses a static permittivity of 14.0 to 15.3 by axis, from our DFT code's perturbation theory with r²SCAN. That functional gives this crystal a direct gap of only 0.14 eV, so the permittivity is a rough one, from a coarse k-mesh that avoids the points of high symmetry.", "The remaining notes are on the crystal's structure and ground state.", "A real form can lie above another if it is made at high pressure or temperature. DFT can also misrank two forms, as r²SCAN puts rutile above anatase, and hcp Co above bcc.", "With spin–orbit coupling a gap in r²SCAN+rVV10 is usually too narrow, so it needn't be nearer the real one than the gap without."], "caution": "Some of these results are doubtful; see the notes after them.", "values": {"host_band_gap_eV": 0.45, "stable_charges": [0], "further_charges_may_be_stable": true, "transition_levels": []}, "structure": {"cell": {"a": 4.597, "c": 7.575}, "sites": [["In", "2b", "1/3", "2/3", 0], ["Sb", "2b", "1/3", "2/3", 0.3737]], "relaxed_in": "r²SCAN+rVV10", "starting_structure": "a calculated one from the Materials Project"}, "ground_state": {"method": "r²SCAN+rVV10", "program": "our DFT code", "energy_above_hull_meV_per_atom": 9, "magnetic_order": "none"}, "notes_on_the_results": {"notes": ["VASP then ran DD-RSH-CAM on two of the defect's structures and on the perfect cell, with the atoms held. Those are the states that were stable in r²SCAN or might become so, and the hybrid hasn't tested any other charge. The valence-band top is the perfect cell's highest level, moved by r²SCAN's step from its k-point to the true top, and the gap of 0.5 eV is DD-RSH-CAM's by our DFT code. Spin–orbit coupling is left out, and may narrow that gap by up to a few tenths of an eV. DD-RSH-CAM's share of exact exchange falls from 100% at short range to 7% at long range, which is the inverse of the crystal's electronic permittivity, and is half way between at 0.4 Å.", "The defect is neutral at every Fermi level, with no level found in the gap. No positive state was found to be stable in the gap. No negative state was found to be stable in the gap (though the crossing (0/−1) lies only 0.09 eV inside the conduction band).", "Counting from the valence-band top, the study from r²SCAN+rVV10's energies, in HSE06's gap of 0.4 eV, has (0/−1) at 0.27 eV. That puts (0/−1) 0.10 eV below HSE06's conduction-band bottom.", "At a charge of 0, with one unpaired electron and 39% of the atoms' spin on four In, it has 4 In at 2.32 to 2.34 Å, where Sb had 4 In at 2.82 Å.", "In our runs such a defect very seldom keeps an odd electron at every Fermi level, so another stable charge and its level may well have been missed. Only the nearest neighbours are listed, so longer bonds may be left out.", "The study in r²SCAN has this doubt. By a count of its electrons it could be a donor, but no run at a positive charge gave a state that is counted. r²SCAN's valence band lies above HSE06's, and may cover a donor level. So any level near that band may be wrong, and a positive charge may be stable.", "The remaining notes are on the crystal's structure and ground state.", "The crystal lies 9 meV per atom above another structure of this formula, a measured one (COD 9008853) in space group F-43m.", "In r²SCAN+rVV10, a gap as narrow as this crystal's is often half the real one, or less."]}, "run_times": {"this_property": ["Our DFT code, r²SCAN DFPT permittivity and Born charges with their ground state (4 atoms, 320 k-points, 600-point k-mesh for the density and further k-points of its own for the field's response): 1.9 min on 4 vCPUs (AMD EPYC).", "Our DFT code, RPA@r²SCAN dielectric matrix at one q-point with its ground state (4 atoms, 4 k-points, 1,244 empty bands, 150 eV screening cutoff): 8 s on 16 vCPUs (AMD EPYC).", "Our DFT code, DD-RSH-CAM single point (4 atoms, 144 k-points): 28 s on 16 vCPUs (AMD EPYC).", "Our DFT code, DD-RSH-CAM's screened stand-in single point with band energies (4 atoms, 144 k-points, bands at 3 k-points): 52 s on 16 vCPUs (AMD EPYC).", "Our DFT code, r²SCAN single point, 2 runs (4 atoms): 12 s (75 k-points) and 14 s (320 k-points) on 4 vCPUs (Intel Xeon).", "Our DFT code, r²SCAN single point with band energies, 3 runs (4 atoms, 196 k-points): from 5 s (bands at 4 k-points) to 25 s (bands at 90 k-points) on 4 vCPUs, summing to 43 s.", "Our DFT code, HSE06 single point (4 atoms, 144 k-points): 15 s on 16 vCPUs (AMD EPYC).", "Our DFT code, HSE06 single point with band energies, 2 runs (4 atoms, 144 k-points, bands at 3 k-points): 29 to 39 s each on 16 vCPUs.", "Our DFT code, r²SCAN DFPT permittivity and Born charges with their ground state (4 atoms, 75 k-points): 98 s on 4 vCPUs (AMD EPYC).", "Our DFT code, r²SCAN DFPT Γ-point phonons with their ground state (4 atoms, 75 k-points): 3.7 min on 4 vCPUs (AMD EPYC).", "pydefect, finite-size charge corrections, 9 runs: 2 to 3 s each on 4 vCPUs (AMD EPYC), summing to 20 s.", "Its runs, timed or not, include those on the perfect crystal, and the semilocal search for the defect's structures."]}}